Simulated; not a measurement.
{"what": "Decomposition of MoO2F2 in the gas", "formula": "MoO2F2", "about": "The first step by which one uncharged molecule falls into two, in the gas, which competes with atomic layer deposition. Routes of several steps, chains of radicals, reactions between molecules and those on surfaces weren't searched, and any of them can be far faster. The molecule is a precursor, a co-reactant or a possible by-product of a cycle that deposits a conductor, and may never have been made. Formulas show which atoms are joined, and no multiple bonds.", "method": {"program": "Our DFT code, in Gaussian basis sets, with all electrons and scalar relativity (X2C), but for the values that are marked as in plane waves.", "search": "The learned potential OrbMol-v2 searched each species' shapes, conformers and spins. It also ranked the breaking of every bond outside a ring, and the usual eliminations, in which an atom or group moves through a ring of up to six to another that then leaves. It sought the saddles of up to six with low products. DFT followed the loss of each ligand from a metal, and what the potential found likeliest of the rest. Retro-ene steps, those that break two bonds of a ring, and most within one alkyl group weren't searched.", "structures": "The lowest few forms of each low spin, and the saddles, were relaxed in PBE0-D3(BJ), which also gave the harmonic vibrations. That used x2c-TZVPPall on C and H, and the energies' basis on other atoms.", "energies": "Single points on those structures, each with a search for lower electronic states, in x2c-TZVPPall (quadruple zeta from K on) with added diffuse functions, and with no counterpoise correction. Open shells are unrestricted, and so is a singlet where that lowers it. Each species has the spin that is lowest in ωB97M-V, which is the main method, and a saddle has the molecule's. ωB97M(2) is a double hybrid, which can fail badly for a partly filled d shell.", "CCSD(T)": "On restricted Hartree–Fock orbitals, in x2c-TZVPPall, plus MP2's change on going to x2c-QZVPPall with added diffuse functions. Hf to Hg instead have cc-pwCVTZ-PP and cc-pwCVQZ-PP, with core potentials. The valence is correlated, with any shells just under it. It isn't extrapolated to a complete basis.", "ωB97M-V in PySCF": "A repeat in a second code, PySCF, on the same structures, in def2-TZVPPD, which has core potentials beyond Kr and otherwise no relativity.", "plane_waves": "Four functionals that are used on metals' surfaces are shown for comparison, and enter no rate. They are PAW single points on the same structures and spins, with 10 Å or more between periodic images, and cutoffs centred on 510 or 570 eV. RPBE has no dispersion, and optB88-vdW is close kin to rev-vdW-DF2, so their agreement shows little.", "thermal_terms": "An ideal gas of rigid rotors with unscaled harmonic vibrations, in one conformer. The entropy of modes under about 100 cm⁻¹ is damped by Grimme's formula. All the methods share these terms, and the spin–orbit shift.", "charges_and_bond_orders": "Intrinsic charges come from our DFT code's own form of intrinsic atomic orbitals, and bond orders are Wiberg–Mayer indices in similar orbitals.", "rates": "A channel with a saddle has transition-state theory's rate, with no tunnelling. One without is a rough ceiling, as no path was calculated: the equilibrium constant, times the rate at which its products would rejoin at every collision of hard spheres 5 Å across. That ceiling and kT/h cap every channel. A barrier to rejoining, a change of spin or the need to line up can make the real rate lower by powers of ten. Each is then slowed to 100 Pa of N2 by Lindemann and Hinshelwood's formula, with strong collisions and harmonic states. They're forward rates alone, and an error of 10 kJ/mol changes one 8-fold at 300 °C. The shared entropies' error can be tenfold too, and isn't in the spread."}, "check_against_measurements": "On 30 measured transition metals' bond enthalpies (nearly all to F, Cl or methyl, and none of them to Zr or Hf), ωB97M-V is off by a mean of 18 kJ/mol (4.8%), and passes the marks that were set beforehand. On 19 measured enthalpies of splitting dimers (halides of Li, Na, K, Al, Ga, In, Sn and Fe, and Al2Me6), ωB97M-V is off by a mean of 5 kJ/mol (3.1%), and passes the marks that were set beforehand. Its cases on iron's chlorides hadn't all given a value. Against 5 measured rates of silanes' and aluminium alkyls' eliminations at high pressure, the rates were off by a mean factor of 18.1 in ωB97M-V, 19.8 in PBE0-D3(BJ) and 86.0 in r²SCAN-D4. As free-energy barriers, in ωB97M-V, 8 differences between them of over 0.2 eV (0.68 on average) were 29% off, and 100% had the right sign. So ωB97M-V missed our pass mark (tenfold, with differences under 50% off and 85% right in sign). No transition metal's rate was checked, nor the slowing at low pressure.", "searched": {"starts_of_the_molecule": 20, "channels_ranked_by_the_learned_potential": 4, "saddles_sought": 0, "saddles_that_it_found": 0}, "channels": [{"reaction": "MoO2F2 → MoO2F + F", "how": "a ligand leaves the metal", "products_less_the_molecule": {"enthalpy_at_298_K_kJ_per_mol": {"ωB97M-V": 540.8, "PBE0-D3(BJ)": 538.9, "r²SCAN-D4": 563.9, "ωB97M(2)": 545.2, "CCSD(T)": 537.6, "ωB97M-V in PySCF": 542.6}, "agreement": "They agree on its sign, and span 26 kJ/mol, or 5% of ωB97M-V's.", "the_same_in_plane_waves": {"rev-vdW-DF2": 587.5, "r²SCAN+rVV10": 567.6, "optB88-vdW": 580.7, "RPBE": 547.6}, "spin–orbit_shift_within_those_kJ_per_mol (self-consistent two-component PBE0's)": -1.9, "PBE0-D3(BJ)_entropy_at_298_K_and_1_bar_J_per_mol_K": 152}, "ceiling_on_the_forward_rate_at_300_°C": {"log10_per_s_in_100_Pa_of_N2": {"ωB97M-V": -32.4, "PBE0-D3(BJ)": -32.2, "r²SCAN-D4": -34.3, "ωB97M(2)": -32.7, "CCSD(T)": -32.1}, "in_ωB97M-V": {"at_high_pressure": {"log10_per_s": -31.4, "Arrhenius_energy_kJ_per_mol": 539, "log10_of_the_prefactor_per_s": 17.7}, "log10_of_the_share_of_10_Pa_of_this_reactant_that_this_step_alone_would_split_at_equilibrium": -18.7}}}, {"reaction": "MoO2F2 → MoOF2 + O", "how": "a ligand leaves the metal", "products_less_the_molecule": {"enthalpy_at_298_K_kJ_per_mol": {"ωB97M-V": 593.0, "PBE0-D3(BJ)": 600.0, "r²SCAN-D4": 652.1, "ωB97M(2)": 633.6, "CCSD(T)": 614.4, "ωB97M-V in PySCF": 596.6}, "agreement": "They agree on its sign, and span 59 kJ/mol, or 10% of ωB97M-V's.", "the_same_in_plane_waves": {"rev-vdW-DF2": 698.5, "r²SCAN+rVV10": 656.5, "optB88-vdW": 686.1, "RPBE": 650.7}, "spin–orbit_shift_within_those_kJ_per_mol (self-consistent two-component PBE0's)": -1.3, "PBE0-D3(BJ)_entropy_at_298_K_and_1_bar_J_per_mol_K": 161}, "ceiling_on_the_forward_rate_at_300_°C": {"log10_per_s_in_100_Pa_of_N2": {"ωB97M-V": -36.7, "PBE0-D3(BJ)": -37.3, "r²SCAN-D4": -41.8, "ωB97M(2)": -40.2, "CCSD(T)": -38.5}, "in_ωB97M-V": {"at_high_pressure": {"log10_per_s": -35.7, "Arrhenius_energy_kJ_per_mol": 591, "log10_of_the_prefactor_per_s": 18.2}, "log10_of_the_share_of_10_Pa_of_this_reactant_that_this_step_alone_would_split_at_equilibrium": -20.8}}}], "oligomers": {"Mo2O4F4 → 2 MoO2F2": {"enthalpy_at_298_K_kJ_per_mol": {"ωB97M-V": 34.2, "PBE0-D3(BJ)": 38.6, "r²SCAN-D4": 47.0, "ωB97M(2)": 24.6, "CCSD(T)": 25.6, "ωB97M-V in PySCF": 36.1}, "agreement": "They agree on its sign, and span 22 kJ/mol, or 65% of ωB97M-V's.", "the_same_in_plane_waves": {"rev-vdW-DF2": 36.8, "r²SCAN+rVV10": 51.2, "optB88-vdW": 40.6, "RPBE": -2.6}, "spin–orbit_shift_within_those_kJ_per_mol (self-consistent two-component PBE0's)": -0.1, "PBE0-D3(BJ)_entropy_at_298_K_and_1_bar_J_per_mol_K": 156}, "log10_of_the_share_of_formula_units_that_are_single_in_10_Pa": {"100 °C": {"ωB97M-V": 0.0, "PBE0-D3(BJ)": 0.0, "r²SCAN-D4": 0.0, "ωB97M(2)": 0.0, "CCSD(T)": 0.0}, "200 °C": {"ωB97M-V": 0.0, "PBE0-D3(BJ)": 0.0, "r²SCAN-D4": 0.0, "ωB97M(2)": 0.0, "CCSD(T)": 0.0}, "300 °C": {"ωB97M-V": 0.0, "PBE0-D3(BJ)": 0.0, "r²SCAN-D4": 0.0, "ωB97M(2)": 0.0, "CCSD(T)": 0.0}, "400 °C": {"ωB97M-V": 0.0, "PBE0-D3(BJ)": 0.0, "r²SCAN-D4": 0.0, "ωB97M(2)": 0.0, "CCSD(T)": 0.0}}}, "these_channels_together": {"conditions": "10 Pa of the vapour in 100 Pa of N2. In ωB97M-V at 300 °C the fastest is MoO2F2 → MoO2F + F, which has only a ceiling. Each channel is weighted by the share of the formula units that are in its reactant.", "fastest_of_them_at_300_°C": "the same in every method", "log10_of_the_ceiling_on_the_forward_rate_per_s": {"100 °C": {"ωB97M-V": -58.1, "PBE0-D3(BJ)": -57.9, "r²SCAN-D4": -61.3, "ωB97M(2)": -58.7, "CCSD(T)": -57.7}, "200 °C": {"ωB97M-V": -42.4, "PBE0-D3(BJ)": -42.2, "r²SCAN-D4": -44.9, "ωB97M(2)": -42.9, "CCSD(T)": -42.1}, "300 °C": {"ωB97M-V": -32.4, "PBE0-D3(BJ)": -32.2, "r²SCAN-D4": -34.3, "ωB97M(2)": -32.7, "CCSD(T)": -32.1}, "400 °C": {"ωB97M-V": -25.4, "PBE0-D3(BJ)": -25.2, "r²SCAN-D4": -27.0, "ωB97M(2)": -25.7, "CCSD(T)": -25.1}}, "spread_across_methods_in_powers_of_ten": {"100 °C": 3.6, "200 °C": 2.8, "300 °C": 2.3, "400 °C": 1.9}, "°C_at_which_the_ceiling_on_the_forward_rate_reaches_0.01_per_s": {"ωB97M-V": "over 800", "PBE0-D3(BJ)": "over 800", "r²SCAN-D4": "over 800", "ωB97M(2)": "over 800", "CCSD(T)": "over 800"}, "°C_at_which_MoO2F2 → MoO2F + F_alone_would_split_1%_of_10_Pa_of_its_reactant_at_equilibrium": {"ωB97M-V": "over 800", "PBE0-D3(BJ)": "over 800", "r²SCAN-D4": "over 800", "ωB97M(2)": "over 800", "CCSD(T)": "over 800"}}, "species": [{"species": "MoO2F2", "spin_in_ωB97M-V": "singlet", "in_PBE0-D3(BJ)": {"ligands": [{"ligand": "F", "count": 2, "distances_Å": {"Mo–F": [1.838]}, "summed_bond_order": 0.71, "intrinsic_charge_e": -0.48}, {"ligand": "O", "count": 2, "distances_Å": {"Mo–O": [1.66]}, "summed_bond_order": 1.88, "intrinsic_charge_e": -0.5}], "centre's_charge_e": {"intrinsic": 1.96, "Bader": 2.8}, "dipole_moment_D": 0.89, "highest_filled_level_eV": -10.11, "orbital_gap_eV": 6.83, "zero_point_energy_kJ_per_mol": 29.4, "entropy_at_298_K_J_per_mol_K": 315, "atoms_Å": "Mo 0.000 0.000 0.000; F 0.670 -1.543 -0.740; F -1.716 0.317 -0.577; O 0.024 -0.115 1.656; O 0.974 1.284 -0.400"}}, {"species": "Mo2O4F4", "spin_in_ωB97M-V": "singlet", "in_PBE0-D3(BJ)": {"ligands": [{"ligand": "F", "count": 4, "distances_Å": {"Mo–F": [1.841]}, "summed_bond_order": 0.7, "intrinsic_charge_e": -0.48}, {"ligand": "O", "count": 2, "distances_Å": {"Mo–O": [1.663]}, "summed_bond_order": 1.87, "intrinsic_charge_e": -0.5}, {"ligand": "O, bridging", "count": 1, "distances_Å": {"Mo–O": [1.866, 1.874]}, "summed_bond_order": 1.63, "intrinsic_charge_e": -0.76}, {"ligand": "O", "count": 1, "distances_Å": {"Mo–O": [1.639]}, "summed_bond_order": 1.99, "intrinsic_charge_e": -0.4}], "distances_from_the_first_centre_to_the_others_Å": [3.7], "first_centre's_charge_e": {"intrinsic": 1.89, "Bader": 2.76}, "atoms_Å": "Mo 0.000 0.000 0.000; F -0.105 -1.608 -0.890; F -3.115 1.109 2.222; O 1.587 0.394 0.300; O -0.931 -0.073 1.624; Mo -1.756 0.388 3.233; F -0.066 0.569 3.938; F -2.232 1.653 4.479; O -2.334 -1.033 3.809; O -0.629 1.222 -0.936"}}, {"species": "MoO2F", "spin_in_ωB97M-V": "doublet", "spins_relaxed_in_DFT": ["doublet"], "in_PBE0-D3(BJ)": {"ligands": [{"ligand": "F", "count": 1, "distances_Å": {"Mo–F": [1.857]}, "summed_bond_order": 0.68, "intrinsic_charge_e": -0.52}, {"ligand": "O", "count": 2, "distances_Å": {"Mo–O": [1.671]}, "summed_bond_order": 1.93, "intrinsic_charge_e": -0.53}], "centre's_charge_e": {"intrinsic": 1.58, "Bader": 2.29}, "atoms_Å": "Mo 0.000 0.000 0.000; F 0.183 -0.640 1.734; O -1.458 -0.234 -0.781; O 0.615 1.512 -0.356"}}, {"species": "F", "spin_in_ωB97M-V": "doublet"}, {"species": "MoOF2", "spin_in_ωB97M-V": "triplet", "spins_relaxed_in_DFT": ["singlet", "triplet"], "other_low_spins'_electronic_energies_over_it_kJ_per_mol": {"broken-symmetry singlet": {"ωB97M-V": 24.6, "PBE0-D3(BJ)": 28.0, "r²SCAN-D4": 17.6, "ωB97M(2)": 26.2}}, "in_PBE0-D3(BJ)": {"ligands": [{"ligand": "F", "count": 2, "distances_Å": {"Mo–F": [1.873]}, "summed_bond_order": 0.7, "intrinsic_charge_e": -0.54}, {"ligand": "O", "count": 1, "distances_Å": {"Mo–O": [1.648]}, "summed_bond_order": 2.07, "intrinsic_charge_e": -0.48}], "centre's_charge_e": {"intrinsic": 1.56, "Bader": 2.15}, "atoms_Å": "Mo 0.000 0.000 0.000; F 1.470 0.622 -0.979; F 0.161 -1.728 0.705; O -1.352 0.915 0.227"}}, {"species": "O", "spin_in_ωB97M-V": "triplet", "other_low_spins'_electronic_energies_over_it_kJ_per_mol": {"broken-symmetry singlet": {"ωB97M-V": 85.8, "PBE0-D3(BJ)": 72.3, "r²SCAN-D4": 61.5, "ωB97M(2)": 87.5}}}], "relaxed_again_in_plane_waves": {"method": "From the same search, relaxed in rev-vdW-DF2 with the spin held, and with vibrations by finite differences. Its entropy is harmonic, at 1 bar, with softer modes raised to 50 cm⁻¹.", "species": [{"species": "MoO2F2", "in_rev-vdW-DF2": {"spin": "singlet", "entropy_at_298_K_J_per_mol_K": 318, "wavenumbers_cm⁻¹_(imaginary_as_negative)": "179 231 240 269 356 681 704 990 1011"}}, {"species": "Mo2O4F4", "in_rev-vdW-DF2": {"spin": "singlet", "entropy_at_298_K_J_per_mol_K": 464, "wavenumbers_cm⁻¹_(imaginary_as_negative)": "21 58 70 109 148 200 205 240 240 262 281 297 310 353 510 566 645 657 683 690 724 736 1016 1026"}}]}, "run_times": ["search over shapes, conformers and spins, with the learned potential OrbMol-v2, 4 runs (4 to 10 atoms): 17 to 63 s each on 4 vCPUs (AMD EPYC).", "rev-vdW-DF2 relaxations and vibrations in plane waves, in our DFT code, 2 runs (5 to 10 atoms): 494 to 1,301 s each on 8 vCPUs (AMD EPYC).", "single points in four functionals in plane waves, in our DFT code, 8 runs (1 to 10 atoms): 52 to 153 s each on 8 vCPUs (AMD EPYC).", "PBE0-D3(BJ) relaxations and vibrations, in our DFT code, 5 runs (1 to 5 atoms): 5 to 922 s each on 4 vCPUs (AMD EPYC).", "single points in four functionals, with PBE0's charges and bond orders, in our DFT code, 7 runs (1 to 5 atoms): 4 to 107 s each on 4 vCPUs (AMD EPYC).", "survey of the ways to fall apart, with the learned potential OrbMol-v2 (5 atoms): 35 s on 4 vCPUs (AMD EPYC).", "PBE0 single points without and with spin–orbit coupling, in our DFT code, 6 runs (1 to 10 atoms): 4 to 29 s each on 4 vCPUs (AMD EPYC).", "CCSD(T) in a triple-zeta basis, and MP2 in a quadruple-zeta one, in our DFT code, 3 runs (4 to 5 atoms): 24 to 98 s each on 8 vCPUs (AMD EPYC).", "PBE0-D3(BJ) relaxations and vibrations, in our DFT code (10 atoms): 560 s on 8 vCPUs (AMD EPYC).", "single points in four functionals, with PBE0's charges and bond orders, in our DFT code (10 atoms): 90 s on 8 vCPUs (AMD EPYC).", "CCSD(T) in a triple-zeta basis, and MP2 in a quadruple-zeta one, in our DFT code (10 atoms): 442 s on 16 vCPUs (AMD EPYC).", "CCSD(T) in a triple-zeta basis, and MP2 in a quadruple-zeta one, in our DFT code, 2 runs (1 atoms): 3 to 4 s each on 4 vCPUs (AMD EPYC)."]}